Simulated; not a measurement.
{"film": "amorphous In–Zn oxide (In:Zn = 1:2)", "defect": "none", "method": "Plane-wave PAW DFT in VASP 6.6.1, with the potentials In_d, Ga_d_GW, Zn, O and H, at 450 eV, in a periodic amorphous cell of about 72 metal atoms, made self-consistent at the one k-point (¼, ¼, ¼). Each run begins with a rough one in PBEsol, which in a charged cell gives a BRMIX warning, as it starts from neutral atoms. Every run is a single point at a structure that r²SCAN relaxed in our DFT code, in a cell that a learned potential had quenched. The O K edge is the absorption of X-rays by one O's 1s electron, in the dipole approximation, as the mean of three polarisations. The cell is made self-consistent, without spin, with a whole 1s electron or half of one taken from that O and from the cell, in the meta-GGA r²SCAN or LAK. With that density held, the empty levels are found at four special k-points. A line's energy is its level, plus the cost in total energy of the whole hole in the same functional, plus one constant for each method, which puts crystalline ZnO's highest peak at 537.6 eV, the median of seven published spectra, which span 1.1 eV. Lines are Gaussians, 1 eV wide at half height, and there are no vibrations or excitations of a second electron. Everything is for 528 to 548 eV. The edge is where the cross-section first reaches 0.25 Mb, the mean energy is weighted by it, and a peak is a maximum that stands out by 3% of the highest. An initial-state shift is the depth of r²SCAN's 1s level with no hole, less the mean in the perfect cell. The O were drawn at random. In, Ga and Zn count as bonded to O within 2.65, 2.35 and 2.5 Å, and to H within 2.45, 2.2 and 2.25, and H to O within 1.3.", "film's_making": "The film is modelled by 7 cubic, periodic and stoichiometric cells of 156 atoms, with no surface and no hydrogen of their own. A learned potential cooled each from a melt, at 10 K/ps from 1,900 to 700 K, at no pressure. 1 more of this film's cells was dropped for beginning to crystallise. r²SCAN relaxed the cells to zero pressure, though a cube keeps a shear stress of about 1 GPa, and aged them: it put a vacancy (neutral, and +2) or a proton at each O, or a hydride beside each metal atom, relaxed, undid that and relaxed again, and kept any form that was over 0.04 eV lower with no O–O or metal–metal bond. A wider search can still find lower ones. A sputtered or ALD film isn't made so, and its structure may differ.", "known_errors": "At three sites in r²SCAN with a whole hole, a 3×3×3 mesh in place of the four k-points changed the cross-section by 1% on average, and moved the edge and peaks by at most 0.1 eV, though a faint peak can come or go. No larger cell was tried, and no second code has repeated a spectrum.", "lab_check": "Six measured peaks of crystalline β-Ga₂O₃, In₂O₃ and Mg(OH)₂ were compared with our nearest ones. On the scale that we had fixed beforehand, from the highest peaks of ZnO and MgO, r²SCAN's with a whole hole were 1.0 eV off on average, or 30% of the peaks' spacing, which misses our bar of 15%. That matched different peaks of MgO, so after seeing the spectra we set the scale here on ZnO alone. On it the miss is 0.5 eV (15%) with a whole hole in either functional, which is no fresh test. Half a hole does as well on the oxides, but gives no separate first peak in the hydroxide. The heights weren't checked, and we found no measured spectrum of a film like these or of a defect.", "series": "O K edges: perfect cells of amorphous In–Zn oxide (In:Zn = 1:2)", "cell": {"name": "cell 6", "atoms": "In24 Zn48 O84", "side_Å": 12.61, "film's_density_g/cm³": 6.17}, "atoms": [{"O": "atom 126", "neighbours_(and_how_many_O_each_metal_has)": "Zn at 1.99 Å (4 O), Zn at 2.07 Å (4 O), In at 2.10 Å (5 O), In at 2.11 Å (5 O)", "initial-state_shift_in_r²SCAN_eV": 0.19, "cross-section_in_Mb_at_every_0.5_eV_from_528_eV": {"r²SCAN, whole hole": "0.00 0.00 0.00 0.00 0.00 0.01 0.04 0.14 0.32 0.60 0.81 0.89 0.89 0.76 0.71 0.74 0.70 0.70 0.77 0.78 0.78 0.79 0.72 0.67 0.64 0.57 0.48 0.46 0.45 0.43 0.43 0.40 0.38 0.37 0.36 0.34 0.31 0.30 0.28 0.26 0.25"}, "peaks_in_eV_(and_Mb)": {"r²SCAN, whole hole": "533.8 (0.91), 535.4 (0.74), 538.3 (0.79)", "r²SCAN, half a hole": "533.5 (0.92), 535.1 (0.83), 538.1 (1.00)", "LAK, whole hole": "533.7 (0.90), 535.5 (0.71), 538.2 (0.76)"}, "edge_eV": {"r²SCAN, whole hole": 531.83, "r²SCAN, half a hole": 531.72, "LAK, whole hole": 531.78}, "mean_energy_eV": {"r²SCAN, whole hole": 538.48, "r²SCAN, half a hole": 538.69, "LAK, whole hole": 538.44}}, {"O": "atom 81", "neighbours_(and_how_many_O_each_metal_has)": "Zn at 1.94 Å (4 O), Zn at 1.95 Å (4 O), Zn at 2.06 Å (4 O), In at 2.07 Å (5 O)", "initial-state_shift_in_r²SCAN_eV": 0.01, "cross-section_in_Mb_at_every_0.5_eV_from_528_eV": {"r²SCAN, whole hole": "0.00 0.00 0.00 0.00 0.00 0.01 0.04 0.10 0.22 0.42 0.60 0.70 0.77 0.82 0.82 0.83 0.87 0.86 0.90 1.03 1.00 0.88 0.77 0.63 0.51 0.44 0.35 0.30 0.34 0.39 0.42 0.46 0.48 0.44 0.35 0.28 0.28 0.31 0.36 0.39 0.37"}, "peaks_in_eV_(and_Mb)": {"r²SCAN, whole hole": "537.6 (1.04), 543.9 (0.48)", "r²SCAN, half a hole": "537.6 (1.17), 543.7 (0.59)", "LAK, whole hole": "534.3 (0.82), 537.6 (1.00), 543.9 (0.46)"}, "edge_eV": {"r²SCAN, whole hole": 532.07, "r²SCAN, half a hole": 531.9, "LAK, whole hole": 532.0}, "mean_energy_eV": {"r²SCAN, whole hole": 538.67, "r²SCAN, half a hole": 538.94, "LAK, whole hole": 538.61}}, {"O": "atom 97", "neighbours_(and_how_many_O_each_metal_has)": "Zn at 2.01 Å (4 O), Zn at 2.04 Å (5 O), In at 2.16 Å (6 O), In at 2.17 Å (5 O)", "initial-state_shift_in_r²SCAN_eV": -0.23, "cross-section_in_Mb_at_every_0.5_eV_from_528_eV": {"r²SCAN, whole hole": "0.00 0.00 0.00 0.00 0.01 0.04 0.10 0.19 0.31 0.48 0.68 0.82 0.81 0.73 0.71 0.72 0.76 0.78 0.85 0.93 0.89 0.85 0.85 0.79 0.63 0.52 0.51 0.52 0.49 0.44 0.37 0.31 0.28 0.28 0.27 0.27 0.28 0.29 0.30 0.31 0.31"}, "peaks_in_eV_(and_Mb)": {"r²SCAN, whole hole": "533.7 (0.84), 537.5 (0.93)", "r²SCAN, half a hole": "533.6 (0.80), 537.4 (1.03), 539.1 (1.11)", "LAK, whole hole": "533.7 (0.83), 537.4 (0.89)"}, "edge_eV": {"r²SCAN, whole hole": 531.77, "r²SCAN, half a hole": 531.52, "LAK, whole hole": 531.78}, "mean_energy_eV": {"r²SCAN, whole hole": 538.42, "r²SCAN, half a hole": 538.66, "LAK, whole hole": 538.41}}, {"O": "atom 123", "neighbours_(and_how_many_O_each_metal_has)": "Zn at 1.95 Å (4 O), Zn at 2.03 Å (4 O), Zn at 2.06 Å (4 O), In at 2.18 Å (6 O)", "initial-state_shift_in_r²SCAN_eV": 0.32, "cross-section_in_Mb_at_every_0.5_eV_from_528_eV": {"r²SCAN, whole hole": "0.00 0.00 0.00 0.00 0.00 0.01 0.04 0.11 0.24 0.42 0.68 0.87 0.95 1.11 1.20 1.05 0.90 0.81 0.83 0.85 0.81 0.71 0.56 0.45 0.40 0.37 0.33 0.33 0.36 0.37 0.36 0.35 0.33 0.33 0.34 0.34 0.35 0.34 0.33 0.31 0.35"}, "peaks_in_eV_(and_Mb)": {"r²SCAN, whole hole": "534.9 (1.20), 537.4 (0.86), 542.4 (0.37)", "r²SCAN, half a hole": "534.9 (1.18), 537.1 (1.13)", "LAK, whole hole": "534.8 (1.21), 537.3 (0.82), 542.5 (0.36)"}, "edge_eV": {"r²SCAN, whole hole": 532.05, "r²SCAN, half a hole": 531.87, "LAK, whole hole": 532.0}, "mean_energy_eV": {"r²SCAN, whole hole": 538.24, "r²SCAN, half a hole": 538.44, "LAK, whole hole": 538.21}}, {"O": "atom 73", "neighbours_(and_how_many_O_each_metal_has)": "In at 2.09 Å (5 O), In at 2.22 Å (6 O), In at 2.29 Å (6 O), In at 2.31 Å (6 O)", "initial-state_shift_in_r²SCAN_eV": -0.09, "cross-section_in_Mb_at_every_0.5_eV_from_528_eV": {"r²SCAN, whole hole": "0.00 0.00 0.00 0.00 0.01 0.05 0.15 0.35 0.63 0.82 0.97 1.10 0.94 0.62 0.44 0.47 0.52 0.54 0.54 0.62 0.76 0.86 0.82 0.69 0.65 0.62 0.52 0.43 0.38 0.31 0.26 0.26 0.27 0.29 0.31 0.30 0.29 0.30 0.32 0.34 0.36"}, "peaks_in_eV_(and_Mb)": {"r²SCAN, whole hole": "533.5 (1.10), 538.6 (0.86)", "r²SCAN, half a hole": "533.5 (1.26), 538.5 (1.05)", "LAK, whole hole": "533.5 (1.06), 538.6 (0.83)"}, "edge_eV": {"r²SCAN, whole hole": 531.3, "r²SCAN, half a hole": 531.08, "LAK, whole hole": 531.24}, "mean_energy_eV": {"r²SCAN, whole hole": 538.09, "r²SCAN, half a hole": 538.14, "LAK, whole hole": 538.09}}, {"O": "atom 72", "neighbours_(and_how_many_O_each_metal_has)": "Zn at 1.96 Å (4 O), Zn at 2.01 Å (4 O), Zn at 2.02 Å (4 O), In at 2.13 Å (5 O)", "initial-state_shift_in_r²SCAN_eV": 0.27, "cross-section_in_Mb_at_every_0.5_eV_from_528_eV": {"r²SCAN, whole hole": "0.00 0.00 0.00 0.00 0.00 0.01 0.03 0.10 0.21 0.34 0.58 0.95 1.11 1.08 1.04 0.95 0.85 0.81 0.77 0.70 0.64 0.66 0.70 0.67 0.57 0.51 0.44 0.36 0.34 0.34 0.34 0.34 0.34 0.34 0.31 0.33 0.35 0.34 0.33 0.34 0.38"}, "peaks_in_eV_(and_Mb)": {"r²SCAN, whole hole": "534.0 (1.11), 539.1 (0.70)", "r²SCAN, half a hole": "535.2 (1.14), 539.0 (0.92)", "LAK, whole hole": "534.0 (1.10), 539.1 (0.68)"}, "edge_eV": {"r²SCAN, whole hole": 532.15, "r²SCAN, half a hole": 532.17, "LAK, whole hole": 532.13}, "mean_energy_eV": {"r²SCAN, whole hole": 538.4, "r²SCAN, half a hole": 538.62, "LAK, whole hole": 538.36}}, {"O": "atom 139", "neighbours_(and_how_many_O_each_metal_has)": "Zn at 1.95 Å (4 O), Zn at 1.97 Å (4 O), In at 2.17 Å (5 O), In at 2.48 Å (6 O)", "initial-state_shift_in_r²SCAN_eV": -0.25, "cross-section_in_Mb_at_every_0.5_eV_from_528_eV": {"r²SCAN, whole hole": "0.00 0.00 0.00 0.00 0.02 0.06 0.14 0.28 0.46 0.61 0.71 0.80 0.84 0.82 0.82 0.74 0.65 0.65 0.71 0.76 0.79 0.72 0.64 0.59 0.57 0.57 0.57 0.54 0.49 0.44 0.39 0.37 0.35 0.31 0.26 0.25 0.25 0.26 0.27 0.29 0.30"}, "peaks_in_eV_(and_Mb)": {"r²SCAN, whole hole": "533.9 (0.84), 537.9 (0.79)", "r²SCAN, half a hole": "534.9 (0.94), 538.0 (0.94)", "LAK, whole hole": "533.8 (0.82), 537.9 (0.76)"}, "edge_eV": {"r²SCAN, whole hole": 531.4, "r²SCAN, half a hole": 531.07, "LAK, whole hole": 531.34}, "mean_energy_eV": {"r²SCAN, whole hole": 538.23, "r²SCAN, half a hole": 538.39, "LAK, whole hole": 538.19}}, {"O": "atom 109", "neighbours_(and_how_many_O_each_metal_has)": "Zn at 2.05 Å (4 O), Zn at 2.07 Å (4 O), Zn at 2.07 Å (5 O), In at 2.16 Å (5 O)", "initial-state_shift_in_r²SCAN_eV": -0.19, "cross-section_in_Mb_at_every_0.5_eV_from_528_eV": {"r²SCAN, whole hole": "0.00 0.00 0.00 0.00 0.01 0.05 0.14 0.29 0.48 0.72 0.84 0.80 0.83 0.91 0.86 0.79 0.81 0.88 0.88 0.78 0.63 0.52 0.45 0.40 0.40 0.38 0.37 0.38 0.39 0.44 0.51 0.52 0.49 0.44 0.40 0.39 0.38 0.38 0.39 0.44 0.43"}, "peaks_in_eV_(and_Mb)": {"r²SCAN, whole hole": "533.0 (0.84), 534.5 (0.92), 536.7 (0.89), 543.3 (0.52)", "r²SCAN, half a hole": "534.5 (0.98), 536.8 (1.13), 543.4 (0.61), 547.4 (0.52)", "LAK, whole hole": "533.0 (0.85), 534.5 (0.90), 536.5 (0.83), 543.3 (0.51)"}, "edge_eV": {"r²SCAN, whole hole": 531.38, "r²SCAN, half a hole": 531.23, "LAK, whole hole": 531.36}, "mean_energy_eV": {"r²SCAN, whole hole": 538.49, "r²SCAN, half a hole": 538.64, "LAK, whole hole": 538.43}}], "mean_spectrum_of_those_atoms": {"cross-section_in_Mb_at_every_0.5_eV_from_528_eV": {"r²SCAN, whole hole": "0.00 0.00 0.00 0.00 0.01 0.03 0.09 0.19 0.36 0.55 0.73 0.87 0.89 0.86 0.82 0.79 0.76 0.75 0.78 0.81 0.79 0.75 0.69 0.61 0.55 0.50 0.45 0.42 0.41 0.40 0.38 0.38 0.37 0.35 0.33 0.31 0.31 0.31 0.32 0.33 0.35", "r²SCAN, half a hole": "0.00 0.00 0.00 0.01 0.03 0.07 0.15 0.26 0.40 0.55 0.72 0.84 0.87 0.88 0.89 0.88 0.86 0.90 0.94 0.95 0.96 0.94 0.87 0.80 0.73 0.64 0.57 0.55 0.53 0.50 0.48 0.47 0.45 0.41 0.38 0.37 0.36 0.36 0.37 0.38 0.39", "LAK, whole hole": "0.00 0.00 0.00 0.00 0.01 0.04 0.10 0.21 0.37 0.56 0.73 0.86 0.89 0.85 0.80 0.75 0.73 0.73 0.75 0.77 0.75 0.71 0.66 0.58 0.52 0.48 0.43 0.40 0.39 0.38 0.37 0.37 0.36 0.34 0.32 0.31 0.30 0.31 0.32 0.33 0.34"}, "peaks_in_eV_(and_Mb)": {"r²SCAN, whole hole": "533.8 (0.90), 537.5 (0.81)", "r²SCAN, half a hole": "538.0 (0.96)", "LAK, whole hole": "533.8 (0.89), 537.5 (0.77)"}, "edge_eV": {"r²SCAN, whole hole": 531.69, "r²SCAN, half a hole": 531.47, "LAK, whole hole": 531.64}, "mean_energy_eV": {"r²SCAN, whole hole": 538.38, "r²SCAN, half a hole": 538.57, "LAK, whole hole": 538.34}}, "run_times": ["r²SCAN ground state, with core levels and field gradients, in VASP (156 atoms): 397 s on 16 vCPUs (AMD EPYC).", "r²SCAN single point with a core hole, and its absorption at that density, in VASP, 8 runs (156 atoms): 1,269 to 2,227 s each on 16 vCPUs (AMD EPYC, Intel Xeon).", "r²SCAN single point with half a core hole, and its absorption at that density, in VASP, 8 runs (156 atoms): 1,174 to 1,748 s each on 16 vCPUs (AMD EPYC, Intel Xeon).", "LAK single point with a core hole, and its absorption at that density, in VASP, 8 runs (156 atoms): 1,478 to 2,591 s each on 16 vCPUs (AMD EPYC, Intel Xeon).", "LAK ground state, with core levels and field gradients, in VASP (156 atoms): 445 s on 16 vCPUs (Intel Xeon)."]}